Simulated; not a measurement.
{"formula": "In2CrSbO8", "space_group": "Cmmm", "property": "electronic permittivity and Born charges", "method": {"name": "HSE06 perturbation theory, with the ions held, on the structure from r²SCAN+U (U = 1 eV on Cr), in its magnetic order", "program": "dft", "known_error": "In our tests of HSE06 on 15 magnetic insulators, beside four in which it gave no value or didn't finish, the electronic permittivity was typically 6% from the measured one, and no crystal's mean error was much over 10%, except in two compounds of Eu, whose values were 20 and 51% too high."}, "notes": ["The indices and the reflectance, at normal incidence, hold well below the gap and above the vibrations, and the polarisability is by Clausius and Mossotti's relation. A single permittivity is a mean over directions, and the single index and the reflectance follow from the mean electronic permittivity. The principal indices are listed lowest first, and the birefringence is their spread.", "Tensors have x along a and y in the plane of a and b, and a Born tensor is that of the atom at its site's listed position, with a row for each direction of the field. An element's sites are numbered in the structure's order.", "The structure's stability wasn't tested in HSE06.", "The values leave out spin–orbit coupling.", "The remaining notes are on the crystal's structure and ground state.", "r²SCAN+U can choose the wrong magnetic order, or give one to a crystal that really has none."], "caution": "Some of these results are doubtful; see the notes after them.", "structure": {"cell": {"a": 6.588, "b": 6.792, "c": 6.256}, "sites": [["In", "4k", 0, 0, 0.2456], ["Cr", "2b", 0.5, 0, 0], ["Sb", "2c", 0.5, 0, 0.5], ["O", "4g", 0.229, 0, 0], ["O", "4h", 0.2069, 0, 0.5], ["O", "8n", 0, 0.3187, 0.2413]], "relaxed_in": "r²SCAN+U (U = 1 eV on Cr)", "starting_structure": "a calculated one from the Alexandria database"}, "values": {"electronic_permittivity": 5.59, "refractive_index": 2.36, "principal_refractive_indices": [2.098, 2.44, 2.532], "birefringence": 0.434, "reflectance_below_the_gap": 0.164, "electronic_polarisability_Å3_per_formula_unit": 20.2, "electronic_permittivity_tensor": [[6.41, 0, 0], [0, 4.4, 0], [0, 0, 5.96]], "born_charges_e": [{"site": "In", "mean": 4.23, "tensor": [[5.15, 0, 0], [0, 4.17, 0], [0, 0, 3.38]]}, {"site": "Cr", "mean": 6.7, "tensor": [[8.28, 0, 0], [0, 4.26, 0], [0, 0, 7.57]]}, {"site": "Sb", "mean": 4.95, "tensor": [[4.43, 0, 0], [0, 2.81, 0], [0, 0, 7.61]]}, {"site": "O1", "mean": -3.01, "tensor": [[-5.99, 0, 0], [0, -1.22, 0], [0, 0, -1.82]]}, {"site": "O2", "mean": -2.3, "tensor": [[-2.96, 0, 0], [0, -1.3, 0], [0, 0, -2.65]]}, {"site": "O3", "mean": -2.37, "tensor": [[-1.28, 0, 0], [0, -2.59, 0.54], [0, 0.86, -3.25]]}]}, "ground_state": {"method": "r²SCAN+U", "program": "dft", "energy_above_hull_meV_per_atom": 103, "magnetic_order": "antiferromagnetic", "kind_of_order_is_decided_in_this_method": false}, "notes_on_the_results": {"notes": ["Where the gap without exact exchange is narrow or closed, as it is here, HSE06's electronic permittivity can be far off.", "The remaining notes are on the crystal's structure and ground state.", "The magnetic order is undecided, since the lowest states are too close to rank with confidence.", "The gap depends on the order: in r²SCAN+U and on the same k-points, another state, with a net moment of 1.0 μB per formula unit, has a gap that is 0.26 eV narrower.", "In our tests on oxides of tetravalent or pentavalent Cr, so narrow a gap in r²SCAN with a U was typically a quarter of HSE06's. So it may be several times too narrow, though the only one that we could set against measurement was too wide."]}, "run_times": {"this_property": ["HSE06 single point (24 atoms, 32 k-points, spin-polarised): 9.4 min on 16 vCPUs (Intel Xeon).", "HSE06 DFPT permittivity and Born charges with their ground state (24 atoms, 32 k-points, spin-polarised): 50 min on 32 vCPUs (Intel Xeon).", "Together these used 29 vCPU-hours."]}}